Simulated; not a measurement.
{"formula": "In2TeS4", "space_group": "I4/m", "property": "large polarons", "method": {"name": "r²SCAN+rVV10, by Fröhlich's model and Feynman's solution of it, from the band masses, the Born charges and the vibrations at Γ, with the response to a field in r²SCAN", "program": "dft", "known_error": "In our tests on six simple semiconductors and halides, the electrons' coupling lay within 20% of the value that follows from measurements in five (listed by Devreese, arXiv:cond-mat/0004497) and was half of it in CuCl (whose measured phonon we took from memory), and holes, edges of d or f bands and compounds of Pb, Bi or Po weren't tested."}, "notes": ["Spin–orbit coupling is left out. Where the edge is made of the p, d or f levels of In or Te, it can change a mass severalfold, and the other values change with the mass.", "Masses are in electron masses, at the polar phonons' energy from each band edge, and α is the Fröhlich coupling. The model leaves out short-range forces, which can trap a carrier whatever its α.", "Here k is in the reciprocal vectors of the cell that is given.", "The remaining notes are on the crystal's structure and ground state.", "The gap in r²SCAN+rVV10 is typically 20 to 30% too narrow, by our tests."], "caution": "Some of these results are doubtful; see the notes after them.", "values": {"electron_frohlich_coupling": 0.871, "electron_polaron_binding_meV": 28, "electron_polaron_mass_m_e": 0.35, "hole_frohlich_coupling": null, "hole_polaron_binding_meV": null, "hole_polaron_mass_m_e": null, "mean_longitudinal_polar_phonon_meV": 32}, "structure": {"cell": {"a": 7.276, "c": 6.757}, "sites": [["In", "4d", 0, 0.5, 0.25], ["Te", "2a", 0, 0, 0], ["S", "8h", 0.1811, 0.3242, 0]], "relaxed_in": "r²SCAN+rVV10", "starting_structure": "a calculated one from the Alexandria database"}, "ground_state": {"method": "r²SCAN+rVV10", "program": "dft", "energy_above_hull_meV_per_atom": 48, "magnetic_order": "none"}, "notes_on_the_results": {"notes": ["ε∞ is 7.31 and ε₀ is 17.1, and 1/ε∞ − 1/ε₀, as a mean over directions, is 0.0756. The longitudinal polar modes that screen most lie between 23 and 40 meV.", "Electrons, at a point near k = (0.25, 0.14, 0): the conductivity mass is 0.30, and α uses ⟨√m⟩² = 0.30. Summed over the polar modes, α is 0.87, and with a mean phonon of 32 meV the length √(ħ/2mω) is 20.0 Å. The polaron is bound by 27.8 meV, and its mass is 0.35.", "Holes, at the zone-boundary point k = (0.5, 0.5, 0): the conductivity mass is 2.1, and α uses ⟨√m⟩² = 2.5. Summed over the polar modes, α is 2.49, and with a mean phonon of 32 meV the length √(ħ/2mω) is 6.9 Å. The polaron is bound by 81.2 meV, and its mass is 4.0. With the band's anisotropy, the coupling is taken to add to the polaron's mass as α = 3.02 would in a round band. By direction and band, the masses run from about 1.0 to 6.2 or more, so one mass stands for them only roughly. None of these numbers for the holes counts as a value, since in r²SCAN+rVV10 another valley at a point near k = (0, 0, 0.57), or a flat stretch of the band, lies within 0.05 eV of their edge, and the model leaves that out."]}, "run_times": {"this_property": ["r²SCAN+rVV10 finite-difference Γ-point phonons with their ground state (7 atoms, 96 k-points): 26 s on 16 vCPUs (AMD EPYC).", "r²SCAN DFPT permittivity and Born charges with their ground state (7 atoms, 96 k-points, further k-points of its own for the field's response): 15 s on 16 vCPUs (Intel Xeon).", "r²SCAN+rVV10 single point with band energies (7 atoms, 4×4×4 k-mesh, bands at 197 k-points): 9 s on 16 vCPUs (Intel Xeon).", "r²SCAN+rVV10 single point with band energies, 4 runs (7 atoms, 4×4×4 k-mesh): from 5 s (bands at 15 k-points) to 9 s (bands at 91 k-points) on 4 vCPUs (AMD EPYC), summing to 26 s.", "Together these used 15 vCPU-minutes."]}}